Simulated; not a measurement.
{"material": "amorphous C₆₅B₃₅ at 3.013 g/cm³", "family": "covalent amorphous films", "design": {"base": "C", "second": "B", "second_percent": 35, "third": null, "third_percent": 0, "fourth": null, "fourth_percent": 0, "packing": 98}, "nominal_atomic_percent": {"B": 35.0, "C": 65.0}, "method": "One cell of this glass, which learned potentials quenched from the melt and DFT then relaxed. One cell's values scatter about the glass's. Springs hindered gas molecules from forming while it was hot, and where there is Si they also hinder any O from bonding to C or H. The density is an input. So fast a quench leaves far more dangling bonds than a real film has, and the composition may really crystallise or unmix. VASP then calculated the cells in r²SCAN+rVV10 at one k-point, without spin. A cell counts as relaxed if no force is over 0.15 eV/Å. A learned potential proposes how the ions follow a strain or a field, and directions in which it slides are pinned. That can leave one cell's modulus a fifth too high. The moduli are Voigt's averages, an upper bound. Neighbours are counted within 0.4 Å of the sum of their covalent radii but not across four-membered rings, and their means are over the atoms other than hydrogen. The mean bond length averages each kind of bond's median, and leaves out bonds to hydrogen. The formation energy is from the elements' crystals and molecules, whose runs had their own cutoff and k-meshes, with no correction. The electrons' responses are plain r²SCAN's. The spectrum is of independent electrons on a finer mesh, with the empty bands raised by HSE06's shift. The index is at 633 nm, from ε∞ in a finite field, with that spectrum's dispersion. A defect's absorption can pull a cell's index below √ε∞.", "check_against_measurements": {"summary": "Against measurements on deposited films, at their measured densities, this method's mean error, and its root-mean-square error in a change, were: Young's modulus 15% high and 31% (9 cases, and 4 with no value); index 31% high and 76% (10 cases, and 7 with no value); dielectric constant κ 4% low and 23% (13 cases, and 1 with no value). Over amorphous materials of all sorts, they were 1% high and 2% for 50 bond lengths, and 1% high and 13% for 53 coordination numbers. The index did no better than predicting no change. No formation energy or thermal conductivity was compared.", "properties": {"Young's modulus": {"bar": "missed, with an error in a change of 31%, against a bar of 22% and 143% for predicting no change", "least_change_taken_as_resolved": "37%"}, "dielectric constant κ": {"bar": "missed, with an error in a change of 23%, against a bar of 15% and 40% for predicting no change", "least_change_taken_as_resolved": "27%"}, "mean bond length": {"bar": "missed, with an error in a change of 2.7% among films, against a bar of 2% and 22% for predicting no change", "least_change_taken_as_resolved": "4%"}, "mean coordination number": {"bar": "missed, with an error in a change of 13% (15% among films), against a bar of 10% and 69% for predicting no change", "least_change_taken_as_resolved": "17%"}}, "failed": {"refractive index": "an error in a change of 76%, against a bar of 3.5% and 18% for predicting no change"}}, "atoms_in_the_cell": {"B": 34, "C": 64}, "density_g_per_cm3": 3.013, "mean_coordination": 4.143, "mean_bond_length_angstrom": 1.595, "formation_energy_ev_per_atom": 0.493, "pressure_gpa": 14.308, "failures": ["It gave no elastic constants. The learned potential, which proposes the ions' moves, kept sliding into other minima."], "structure_from_the_learned_potential": {"cubic_cell_side_angstrom": 8.555, "positions_angstrom": {"B": [[0.256, 4.049, 5.299], [4.694, 2.768, 6.821], [5.107, 8.477, 6.999], [8.483, 3.529, 0.808], [2.259, 7.379, 7.265], [2.222, 1.604, 5.017], [3.647, 1.708, 0.865], [5.832, 7.658, 2.133], [7.474, 6.473, 3.54], [1.749, 5.048, 2.345], [2.228, 3.133, 0.412], [3.288, 5.548, 7.392], [4.407, 3.612, 2.64], [5.394, 8.048, 4.944], [7.263, 7.41, 0.755], [0.224, 0.148, 7.678], [3.607, 7.459, 3.235], [3.809, 7.333, 0.671], [5.973, 1.271, 2.304], [1.863, 3.423, 3.453], [6.52, 5.867, 1.26], [8.277, 5.507, 7.972], [6.0, 4.213, 0.455], [1.297, 2.161, 7.03], [7.765, 2.46, 3.549], [0.79, 1.469, 0.149], [5.305, 5.404, 3.491], [1.053, 5.616, 6.242], [1.714, 0.134, 0.895], [6.31, 4.736, 5.891], [7.203, 2.84, 7.516], [8.195, 5.943, 1.127], [4.397, 3.335, 0.88], [1.203, 5.634, 0.473]], "C": [[5.861, 3.982, 3.459], [1.595, 1.969, 2.646], [7.447, 7.857, 7.9], [3.822, 1.194, 3.386], [2.913, 3.044, 4.595], [6.457, 1.658, 8.306], [3.271, 0.521, 5.6], [5.539, 2.755, 4.308], [3.372, 3.992, 6.813], [7.284, 4.412, 1.505], [0.115, 0.369, 6.086], [2.323, 0.995, 3.492], [7.152, 0.832, 6.03], [2.8, 8.228, 8.396], [2.077, 8.049, 3.369], [7.095, 0.025, 1.769], [7.29, 3.977, 2.994], [4.379, 7.999, 1.898], [6.024, 6.012, 6.955], [3.265, 4.146, 5.426], [0.984, 6.412, 1.832], [8.249, 2.007, 1.248], [8.368, 0.079, 2.693], [6.49, 0.412, 7.386], [6.411, 1.613, 3.763], [1.648, 7.361, 4.705], [3.924, 4.785, 1.13], [0.798, 1.617, 5.659], [7.16, 2.338, 6.036], [7.437, 6.578, 7.12], [5.854, 3.147, 5.756], [4.055, 1.159, 6.778], [8.239, 6.419, 5.895], [2.16, 3.364, 7.391], [1.678, 6.029, 7.613], [2.059, 1.714, 1.203], [4.14, 5.869, 0.173], [1.04, 4.762, 3.938], [8.237, 3.954, 7.77], [5.064, 7.089, 6.232], [6.694, 0.326, 4.617], [7.86, 7.971, 4.003], [3.274, 5.551, 4.928], [5.487, 2.853, 8.248], [3.562, 0.862, 8.076], [2.63, 7.741, 5.826], [6.192, 6.361, 2.748], [7.593, 5.251, 5.188], [6.95, 1.406, 1.101], [3.856, 5.914, 3.593], [3.378, 4.917, 2.497], [1.763, 5.787, 4.835], [4.151, 0.148, 4.404], [5.585, 5.662, 8.385], [4.115, 2.571, 3.83], [0.215, 7.708, 5.171], [1.338, 4.176, 1.096], [0.148, 1.616, 2.607], [1.116, 7.869, 2.176], [0.862, 3.954, 6.883], [4.419, 0.929, 2.039], [8.305, 2.604, 5.124], [3.673, 6.537, 6.056], [8.11, 5.053, 3.763]]}}, "structure_relaxed_by_dft": {"cubic_cell_side_angstrom": 8.555, "positions_angstrom": {"B": [[0.28, 4.058, 5.141], [4.679, 2.779, 6.815], [5.069, 8.477, 7.062], [8.417, 3.568, 0.796], [2.153, 7.469, 7.285], [2.265, 1.593, 4.983], [3.712, 1.664, 0.827], [5.818, 7.747, 2.166], [7.5, 6.55, 3.428], [1.607, 5.018, 2.377], [2.135, 3.125, 0.367], [3.321, 5.506, 7.387], [4.512, 3.62, 2.637], [5.436, 8.035, 4.987], [7.248, 7.469, 0.748], [0.239, 0.098, 7.73], [3.56, 7.39, 3.208], [3.769, 7.227, 0.717], [6.02, 1.275, 2.317], [2.081, 3.488, 3.299], [6.498, 5.874, 1.255], [8.359, 5.613, 7.908], [6.006, 4.186, 0.446], [1.245, 2.057, 7.148], [7.814, 2.504, 3.54], [0.81, 1.455, 0.167], [5.272, 5.434, 3.454], [1.275, 5.405, 6.294], [1.71, 0.118, 0.858], [6.34, 4.732, 5.955], [7.192, 2.937, 7.554], [8.165, 5.964, 1.087], [4.438, 3.263, 0.886], [1.21, 5.673, 0.473]], "C": [[5.866, 4.027, 3.504], [1.673, 1.992, 2.618], [7.378, 7.9, 7.898], [3.84, 1.166, 3.373], [2.93, 3.028, 4.571], [6.438, 1.678, 8.307], [3.347, 0.452, 5.592], [5.568, 2.779, 4.316], [3.363, 3.982, 6.8], [7.269, 4.431, 1.505], [0.132, 0.337, 6.128], [2.354, 0.99, 3.505], [7.184, 0.86, 6.056], [2.857, 8.166, 8.407], [2.069, 8.042, 3.377], [7.113, 0.061, 1.777], [7.302, 4.02, 3.021], [4.323, 7.96, 1.906], [5.992, 5.978, 6.993], [3.276, 4.123, 5.396], [0.951, 6.424, 1.83], [8.288, 2.034, 1.218], [8.41, 0.118, 2.691], [6.461, 0.461, 7.371], [6.471, 1.662, 3.784], [1.639, 7.342, 4.734], [3.783, 4.635, 1.139], [0.888, 1.577, 5.737], [7.203, 2.365, 6.069], [7.37, 6.641, 7.095], [5.893, 3.163, 5.785], [3.98, 1.212, 6.751], [8.016, 6.53, 5.825], [2.129, 3.343, 7.346], [1.544, 6.105, 7.594], [2.117, 1.722, 1.173], [4.084, 5.789, 0.231], [1.02, 4.786, 3.934], [8.243, 4.026, 7.708], [5.05, 7.068, 6.279], [6.714, 0.375, 4.648], [7.867, 8.009, 3.996], [3.28, 5.526, 4.918], [5.462, 2.815, 8.224], [3.648, 0.796, 8.063], [2.636, 7.721, 5.854], [6.162, 6.41, 2.736], [7.606, 5.284, 5.216], [6.956, 1.452, 1.111], [3.786, 5.868, 3.558], [3.267, 4.754, 2.542], [1.739, 5.791, 4.857], [4.197, 0.063, 4.37], [5.56, 5.62, 8.435], [4.163, 2.53, 3.821], [0.21, 7.701, 5.196], [1.305, 4.209, 1.039], [0.202, 1.687, 2.614], [1.122, 7.89, 2.175], [0.877, 3.946, 6.824], [4.439, 0.874, 2.061], [8.402, 2.615, 5.233], [3.666, 6.498, 6.083], [8.082, 5.131, 3.75]]}}, "run_times": ["melt and quenches on learned NEPs in LAMMPS, and an anneal on PET-MAD-S 1.6, 6 runs (97 to 102 atoms): 3,871 to 6,627 s each on 4 vCPUs (AMD EPYC, Intel Xeon).", "r²SCAN+rVV10 relaxation in VASP, 6 runs (97 to 102 atoms): 525 to 826 s each on 16 vCPUs (AMD EPYC).", "r²SCAN response to a field in VASP, 4 runs (97 to 102 atoms): 493 to 1,348 s each on 16 vCPUs (AMD EPYC, Intel Xeon).", "r²SCAN+rVV10 force constants in VASP, 4 runs (97 to 102 atoms): 399 to 829 s each on 16 vCPUs (AMD EPYC, Intel Xeon).", "r²SCAN+rVV10 elastic constants in VASP, with no result, 2 runs: 364 to 367 s each on 16 vCPUs (AMD EPYC).", "HSE06 levels in VASP, 4 runs (97 to 102 atoms): 47 to 61 s each on 16 vCPUs (AMD EPYC).", "r²SCAN optical spectrum in VASP, 4 runs (97 to 102 atoms): 114 to 305 s each on 16 vCPUs (AMD EPYC, Intel Xeon).", "r²SCAN+rVV10 elastic constants in VASP, 4 runs (98 to 102 atoms): 736 to 1,743 s each on 16 vCPUs (AMD EPYC)."]}